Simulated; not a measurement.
{"material": "amorphous Hf₀.₆In₀.₄O₁.₈ on GaN", "family": "amorphous insulators on GaN and silicon carbide", "design": {"channel": "GaN", "host": "Hf", "guest": "In", "share": 0.4, "nitrogen": 0}, "what": "one periodic stack of amorphous Hf₀.₆In₀.₄O₁.₈ and GaN(0001), with two interfaces", "formula": "Ga120Hf24In16H18N120O81", "method": "Quenched from the melt with the learned potential PET-MAD, and partly relaxed in r²SCAN with the channel's inner planes held. The barriers use this stack's line-up, HSE06 edges for the channel, and dielectric-dependent PBE0 edges for the vibrating glass. The channel is two mirrored halves, whose backs are capped with hydrogen and face each other across a gap.", "check_against_measurements": {"summary": "Barriers for holes were compared with 18 photoemission values from three groups, mostly of simple oxides on GaN. A change of insulator within one group's values was 0.63 eV off, against 1.03 eV for predicting no change, but among the metal oxides alone it was hardly better than predicting no change. Barriers for electrons failed the same check (1.6 eV off, no better than no change), and oxynitrides, the interface's own dipole and the other properties are unchecked.", "properties": {"barrier for holes": {"bar": "missed, with an error in a change of 0.63 eV, where 0.5 was allowed and predicting no change gives 1.03", "least_change_taken_as_resolved": "0.65 eV"}}, "failed": {"barrier for electrons": "an error in a change of 1.63 eV, against a bar of 0.50 and 1.60 for predicting no change"}}, "known_limit": "Against 12 measured cases on GaN and SiC, ten of this method's conduction edges were within about 0.8 eV, as often high as low. MgO's was about 3 eV too low, and that of an oxide of Al and Ti 1.5 eV too high. So a change in the barrier for electrons between insulators was no better than predicting none.", "caveats": ["By our own rule, a cell is partly crystallised if its cations' strongest Bragg peak is over half a perfect crystal's. Glassy ones have 0.15 to 0.4 of it, and some lie between.", "The hybrid's gaps of these glasses can miss those of real films by about 2 eV either way. Silica's is 9.9 eV against a measured 8.9 (Afanas'ev and Stesmans, 2000), and MgO's barriers on GaN are 2.3 eV for holes and 0.1 for electrons, against a measured 1.2 and 2.8 (Supardan and colleagues, 2019)."], "against_photoemission": "This very pair wasn't compared. In the check's HfO₂ on GaN, the barrier for holes is 0.31 eV above the median of 2 series of measurements (whose values span 1.3 eV). This design may miss by another amount.", "quench_ps": 13.8, "partly_crystallised": false, "strongest_bragg_peak_of_the_cations": 0.241, "barriers_ev": {"electrons": 0.236, "holes": 1.137}, "r2scan_gap_at_one_k_point_ev": 2.124, "largest_force_left_ev_angstrom": 0.079, "structure_from_learned_potential": {"lattice_angstrom": [[9.567, 5.524, 0.0], [-9.567, 5.524, 0.0], [0.0, 0.0, 47.034]], "sites_fractional": [["Ga", 0.9929, 0.4988, 0.5963], ["Ga", 0.1678, 0.8358, 0.5964], ["Ga", 0.0007, 0.9981, 0.5961], ["Ga", 0.1632, 0.331, 0.5944], ["Ga", 0.3313, 0.6666, 0.5962], ["Ga", 0.3297, 0.1697, 0.5974], ["Ga", 0.4971, 0.5016, 0.5979], ["Ga", 0.6651, 0.8347, 0.5974], ["Ga", 0.5017, 0.0074, 0.5968], ["Ga", 0.6632, 0.3359, 0.5951], ["Ga", 0.8321, 0.6673, 0.5963], ["Ga", 0.8307, 0.1675, 0.5972], ["N", 0.165, 0.667, 0.5832], ["N", 0.3332, 0.0042, 0.5831], ["N", 0.1634, 0.1645, 0.5822], ["N", 0.3321, 0.5002, 0.5826], ["N", 0.499, 0.8364, 0.5839], ["N", 0.495, 0.3355, 0.5831], ["N", 0.6645, 0.6684, 0.5835], ["N", 0.8322, 0.9998, 0.5837], ["N", 0.6683, 0.1709, 0.5822], ["N", 0.8298, 0.5019, 0.582], ["N", 0.9991, 0.832, 0.5825], ["N", 0.9961, 0.332, 0.5825], ["Ga", 0.1664, 0.6667, 0.5416], ["Ga", 0.3334, 0.0008, 0.5417], ["Ga", 0.1665, 0.166, 0.5411], ["Ga", 0.3339, 0.5002, 0.5413], ["Ga", 0.5001, 0.834, 0.5418], ["Ga", 0.4989, 0.3336, 0.5416], ["Ga", 0.6664, 0.6668, 0.5418], ["Ga", 0.8332, 0.0001, 0.5418], ["Ga", 0.6672, 0.1672, 0.5412], ["Ga", 0.8331, 0.5003, 0.5411], ["Ga", 1.0, 0.833, 0.5413], ["Ga", 0.9989, 0.3329, 0.5413], ["N", 0.0, 0.5, 0.5277], ["N", 0.1667, 0.8333, 0.5277], ["N", 0.0, 0.0, 0.5277], ["N", 0.1667, 0.3333, 0.5277], ["N", 0.3333, 0.6667, 0.5277], ["N", 0.3333, 0.1667, 0.5277], ["N", 0.5, 0.5, 0.5277], ["N", 0.6667, 0.8333, 0.5277], ["N", 0.5, 0.0, 0.5277], ["N", 0.6667, 0.3333, 0.5277], ["N", 0.8333, 0.6667, 0.5277], ["N", 0.8333, 0.1667, 0.5277], ["Ga", 0.0, 0.5, 0.4861], ["Ga", 0.1667, 0.8333, 0.4861], ["Ga", 0.0, 0.0, 0.4861], ["Ga", 0.1667, 0.3333, 0.4861], ["Ga", 0.3333, 0.6667, 0.4861], ["Ga", 0.3333, 0.1667, 0.4861], ["Ga", 0.5, 0.5, 0.4861], ["Ga", 0.6667, 0.8333, 0.4861], ["Ga", 0.5, 0.0, 0.4861], ["Ga", 0.6667, 0.3333, 0.4861], ["Ga", 0.8333, 0.6667, 0.4861], ["Ga", 0.8333, 0.1667, 0.4861], ["N", 0.1667, 0.6667, 0.4725], ["N", 0.3333, 1.0, 0.4725], ["N", 0.1667, 0.1667, 0.4725], ["N", 0.3333, 0.5, 0.4725], ["N", 0.5, 0.8333, 0.4725], ["N", 0.5, 0.3333, 0.4725], ["N", 0.6667, 0.6667, 0.4725], ["N", 0.8333, 1.0, 0.4725], ["N", 0.6667, 0.1667, 0.4725], ["N", 0.8333, 0.5, 0.4725], ["N", 0.0, 0.8333, 0.4725], ["N", 1.0, 0.3333, 0.4725], ["Ga", 0.1667, 0.6667, 0.4309], ["Ga", 0.3333, 1.0, 0.4309], ["Ga", 0.1667, 0.1667, 0.4309], ["Ga", 0.3333, 0.5, 0.4309], ["Ga", 0.5, 0.8333, 0.4309], ["Ga", 0.5, 0.3333, 0.4309], ["Ga", 0.6667, 0.6667, 0.4309], ["Ga", 0.8333, 1.0, 0.4309], ["Ga", 0.6667, 0.1667, 0.4309], ["Ga", 0.8333, 0.5, 0.4309], ["Ga", 0.0, 0.8333, 0.4309], ["Ga", 1.0, 0.3333, 0.4309], ["N", 0.0, 0.5, 0.4173], ["N", 0.1667, 0.8333, 0.4173], ["N", 0.0, 0.0, 0.4173], ["N", 0.1667, 0.3333, 0.4173], ["N", 0.3333, 0.6667, 0.4173], ["N", 0.3333, 0.1667, 0.4173], ["N", 0.5, 0.5, 0.4173], ["N", 0.6667, 0.8333, 0.4173], ["N", 0.5, 0.0, 0.4173], ["N", 0.6667, 0.3333, 0.4173], ["N", 0.8333, 0.6667, 0.4173], ["N", 0.8333, 0.1667, 0.4173], ["Ga", 0.0, 0.5, 0.3757], ["Ga", 0.1667, 0.8333, 0.3757], ["Ga", 0.0, 0.0, 0.3757], ["Ga", 0.1667, 0.3333, 0.3757], ["Ga", 0.3333, 0.6667, 0.3757], ["Ga", 0.3333, 0.1667, 0.3757], ["Ga", 0.5, 0.5, 0.3757], ["Ga", 0.6667, 0.8333, 0.3757], ["Ga", 0.5, 0.0, 0.3757], ["Ga", 0.6667, 0.3333, 0.3757], ["Ga", 0.8333, 0.6667, 0.3757], ["Ga", 0.8333, 0.1667, 0.3757], ["N", 0.1667, 0.6667, 0.362], ["N", 0.3333, 1.0, 0.362], ["N", 0.1667, 0.1667, 0.362], ["N", 0.3333, 0.5, 0.362], ["N", 0.5, 0.8333, 0.362], ["N", 0.5, 0.3333, 0.362], ["N", 0.6667, 0.6667, 0.362], ["N", 0.8333, 1.0, 0.362], ["N", 0.6667, 0.1667, 0.362], ["N", 0.8333, 0.5, 0.362], ["N", 0.0, 0.8333, 0.362], ["N", 1.0, 0.3333, 0.362], ["H", 0.3333, 1.0, 0.3404], ["H", 0.1667, 0.1667, 0.3404], ["H", 0.3333, 0.5, 0.3404], ["H", 0.5, 0.8333, 0.3404], ["H", 0.6667, 0.6667, 0.3404], ["H", 0.6667, 0.1667, 0.3404], ["H", 0.8333, 0.5, 0.3404], ["H", 0.0, 0.8333, 0.3404], ["H", 1.0, 0.3333, 0.3404], ["Ga", 0.0016, 0.5038, 0.9994], ["Ga", 0.1655, 0.8347, 0.0016], ["Ga", 0.9992, 0.0043, 0.9995], ["Ga", 0.168, 0.3348, 0.0005], ["Ga", 0.3362, 0.6666, 0.0005], ["Ga", 0.3362, 0.1644, 0.9988], ["Ga", 0.4997, 0.497, 0.9998], ["Ga", 0.6689, 0.831, 0.0033], ["Ga", 0.4991, 0.9964, 0.0019], ["Ga", 0.6675, 0.3375, 0.0016], ["Ga", 0.8357, 0.6673, 0.998], ["Ga", 0.8339, 0.1717, 0.0002], ["N", 0.1691, 0.668, 0.0132], ["N", 0.3333, 0.9996, 0.0143], ["N", 0.1701, 0.1674, 0.0125], ["N", 0.3347, 0.4997, 0.014], ["N", 0.5013, 0.8313, 0.015], ["N", 0.498, 0.3307, 0.0138], ["N", 0.668, 0.6615, 0.0136], ["N", 0.8332, 0.0045, 0.0141], ["N", 0.6652, 0.1673, 0.0134], ["N", 0.8361, 0.5036, 0.0139], ["N", 0.9984, 0.8365, 0.0133], ["N", 0.002, 0.3373, 0.0136], ["Ga", 0.167, 0.6664, 0.055], ["Ga", 0.3333, 0.0004, 0.0555], ["Ga", 0.1675, 0.1666, 0.0546], ["Ga", 0.3338, 0.5, 0.0553], ["Ga", 0.4998, 0.8327, 0.056], ["Ga", 0.4993, 0.3328, 0.0552], ["Ga", 0.6671, 0.6649, 0.0551], ["Ga", 0.8339, 0.0012, 0.0554], ["Ga", 0.6668, 0.1668, 0.0552], ["Ga", 0.8343, 0.5013, 0.0551], ["Ga", 0.999, 0.8335, 0.0549], ["Ga", 0.0005, 0.3343, 0.0551], ["N", 0.0, 0.5, 0.0688], ["N", 0.1667, 0.8333, 0.0688], ["N", 0.0, 0.0, 0.0688], ["N", 0.1667, 0.3333, 0.0688], ["N", 0.3333, 0.6667, 0.0688], ["N", 0.3333, 0.1667, 0.0688], ["N", 0.5, 0.5, 0.0688], ["N", 0.6667, 0.8333, 0.0688], ["N", 0.5, 0.0, 0.0688], ["N", 0.6667, 0.3333, 0.0688], ["N", 0.8333, 0.6667, 0.0688], ["N", 0.8333, 0.1667, 0.0688], ["Ga", 0.0, 0.5, 0.1104], ["Ga", 0.1667, 0.8333, 0.1104], ["Ga", 0.0, 0.0, 0.1104], ["Ga", 0.1667, 0.3333, 0.1104], ["Ga", 0.3333, 0.6667, 0.1104], ["Ga", 0.3333, 0.1667, 0.1104], ["Ga", 0.5, 0.5, 0.1104], ["Ga", 0.6667, 0.8333, 0.1104], ["Ga", 0.5, 0.0, 0.1104], ["Ga", 0.6667, 0.3333, 0.1104], ["Ga", 0.8333, 0.6667, 0.1104], ["Ga", 0.8333, 0.1667, 0.1104], ["N", 0.1667, 0.6667, 0.124], ["N", 0.3333, 1.0, 0.124], ["N", 0.1667, 0.1667, 0.124], ["N", 0.3333, 0.5, 0.124], ["N", 0.5, 0.8333, 0.124], ["N", 0.5, 0.3333, 0.124], ["N", 0.6667, 0.6667, 0.124], ["N", 0.8333, 1.0, 0.124], ["N", 0.6667, 0.1667, 0.124], ["N", 0.8333, 0.5, 0.124], ["N", 0.0, 0.8333, 0.124], ["N", 1.0, 0.3333, 0.124], ["Ga", 0.1667, 0.6667, 0.1657], ["Ga", 0.3333, 1.0, 0.1657], ["Ga", 0.1667, 0.1667, 0.1657], ["Ga", 0.3333, 0.5, 0.1657], ["Ga", 0.5, 0.8333, 0.1657], ["Ga", 0.5, 0.3333, 0.1657], ["Ga", 0.6667, 0.6667, 0.1657], ["Ga", 0.8333, 1.0, 0.1657], ["Ga", 0.6667, 0.1667, 0.1657], ["Ga", 0.8333, 0.5, 0.1657], ["Ga", 0.0, 0.8333, 0.1657], ["Ga", 1.0, 0.3333, 0.1657], ["N", 0.0, 0.5, 0.1793], ["N", 0.1667, 0.8333, 0.1793], ["N", 0.0, 0.0, 0.1793], ["N", 0.1667, 0.3333, 0.1793], ["N", 0.3333, 0.6667, 0.1793], ["N", 0.3333, 0.1667, 0.1793], ["N", 0.5, 0.5, 0.1793], ["N", 0.6667, 0.8333, 0.1793], ["N", 0.5, 0.0, 0.1793], ["N", 0.6667, 0.3333, 0.1793], ["N", 0.8333, 0.6667, 0.1793], ["N", 0.8333, 0.1667, 0.1793], ["Ga", 0.0, 0.5, 0.2209], ["Ga", 0.1667, 0.8333, 0.2209], ["Ga", 0.0, 0.0, 0.2209], ["Ga", 0.1667, 0.3333, 0.2209], ["Ga", 0.3333, 0.6667, 0.2209], ["Ga", 0.3333, 0.1667, 0.2209], ["Ga", 0.5, 0.5, 0.2209], ["Ga", 0.6667, 0.8333, 0.2209], ["Ga", 0.5, 0.0, 0.2209], ["Ga", 0.6667, 0.3333, 0.2209], ["Ga", 0.8333, 0.6667, 0.2209], ["Ga", 0.8333, 0.1667, 0.2209], ["N", 0.1667, 0.6667, 0.2345], ["N", 0.3333, 1.0, 0.2345], ["N", 0.1667, 0.1667, 0.2345], ["N", 0.3333, 0.5, 0.2345], ["N", 0.5, 0.8333, 0.2345], ["N", 0.5, 0.3333, 0.2345], ["N", 0.6667, 0.6667, 0.2345], ["N", 0.8333, 1.0, 0.2345], ["N", 0.6667, 0.1667, 0.2345], ["N", 0.8333, 0.5, 0.2345], ["N", 0.0, 0.8333, 0.2345], ["N", 1.0, 0.3333, 0.2345], ["H", 0.3333, 1.0, 0.2562], ["H", 0.1667, 0.1667, 0.2562], ["H", 0.3333, 0.5, 0.2562], ["H", 0.5, 0.8333, 0.2562], ["H", 0.6667, 0.6667, 0.2562], ["H", 0.6667, 0.1667, 0.2562], ["H", 0.8333, 0.5, 0.2562], ["H", 0.0, 0.8333, 0.2562], ["H", 1.0, 0.3333, 0.2562], ["O", 0.3603, 0.6407, 0.7948], ["O", 0.6945, 0.6442, 0.8658], ["O", 0.5154, 0.9577, 0.7921], ["In", 0.5542, 0.9651, 0.7135], ["Hf", 0.5526, 0.6596, 0.7775], ["In", 0.7997, 0.7639, 0.8324], ["O", 0.5554, 0.8153, 0.7504], ["O", 0.0605, 0.9077, 0.747], ["Hf", 0.345, 0.7917, 0.7726], ["O", 0.3335, 0.6474, 0.6356], ["O", 0.0618, 0.3053, 0.8531], ["O", 0.7217, 0.9579, 0.9182], ["Hf", 0.0018, 0.7985, 0.6617], ["Hf", 0.9433, 0.1078, 0.8358], ["O", 0.9271, 0.7107, 0.8109], ["O", 0.4851, 0.8122, 0.8636], ["O", 0.9776, 0.4849, 0.6345], ["In", 0.7546, 0.8028, 0.718], ["O", 0.6457, 0.7961, 0.8117], ["O", 0.3243, 0.8456, 0.8313], ["O", 0.4312, 0.7789, 0.6886], ["O", 0.3592, 0.1422, 0.9592], ["O", 0.1589, 0.3237, 0.6334], ["O", 0.124, 0.2413, 0.7383], ["Hf", 0.116, 0.7355, 0.8258], ["O", 0.735, 0.9692, 0.6951], ["O", 0.2847, 0.1486, 0.7641], ["Hf", 0.3339, 0.4916, 0.937], ["Hf", 0.8507, 0.0031, 0.6586], ["Hf", 0.2051, 0.4521, 0.7247], ["O", 0.5088, 0.5244, 0.6375], ["O", 0.9927, 0.981, 0.6355], ["O", 0.1968, 0.8937, 0.6894], ["In", 0.8356, 0.852, 0.9378], ["O", 0.2145, 0.776, 0.9121], ["O", 0.8464, 0.2152, 0.9613], ["Hf", 0.0602, 0.0697, 0.7653], ["In", 0.143, 0.4859, 0.6522], ["Hf", 0.0246, 0.6945, 0.9325], ["O", 0.6201, 0.6451, 0.6883], ["O", 0.1681, 0.3458, 0.9611], ["O", 0.9794, 0.0248, 0.9611], ["Hf", 0.3303, 0.9678, 0.9371], ["In", 0.2361, 0.7429, 0.7044], ["Hf", 0.2151, 0.2435, 0.6676], ["O", 0.1543, 0.7526, 0.7837], ["O", 0.3902, 0.371, 0.9086], ["O", 0.0163, 0.1586, 0.6824], ["O", 0.9789, 0.8338, 0.9121], ["O", 0.7641, 0.056, 0.8603], ["O", 0.2805, 0.4331, 0.6854], ["O", 0.8613, 0.6922, 0.9587], ["O", 0.1155, 0.534, 0.6931], ["In", 0.6719, 0.5162, 0.6605], ["In", 0.3471, 0.0306, 0.6586], ["O", 0.7864, 0.0957, 0.8102], ["O", 0.5231, 0.0983, 0.687], ["Hf", 0.5306, 0.83, 0.9386], ["O", 0.6632, 0.8371, 0.6383], ["O", 0.1334, 0.8425, 0.8613], ["O", 0.1807, 0.4316, 0.9058], ["O", 0.0921, 0.5564, 0.8418], ["In", 0.9351, 0.708, 0.7658], ["In", 0.2673, 0.0335, 0.7265], ["O", 0.8427, 0.2649, 0.688], ["Hf", 0.6833, 0.2175, 0.6607], ["In", 0.0265, 0.4389, 0.8808], ["In", 0.9996, 0.1944, 0.9365], ["Hf", 0.3419, 0.3437, 0.7752], ["O", 0.2992, 0.0363, 0.8987], ["O", 0.4775, 0.9573, 0.9632], ["O", 0.98, 0.0128, 0.8029], ["O", 0.6556, 0.3448, 0.6339], ["O", 0.5335, 0.0651, 0.8606], ["O", 0.9297, 0.5196, 0.9069], ["In", 0.2178, 0.481, 0.822], ["In", 0.5212, 0.6511, 0.8709], ["O", 0.478, 0.6626, 0.914], ["O", 0.6657, 0.8131, 0.9644], ["O", 0.7155, 0.1268, 0.7375], ["O", 0.1898, 0.1493, 0.8537], ["O", 0.8384, 0.6717, 0.6358], ["Hf", 0.9052, 0.1749, 0.7183], ["O", 0.2505, 0.6405, 0.741], ["O", 0.5085, 0.4773, 0.7955], ["O", 0.1732, 0.8544, 0.6354], ["O", 0.0897, 0.1424, 0.9042], ["O", 0.5153, 0.0479, 0.6346], ["O", 0.6385, 0.2442, 0.914], ["O", 0.3634, 0.917, 0.7365], ["O", 0.3463, 0.4825, 0.8539], ["Hf", 0.2365, 0.3094, 0.8785], ["O", 0.4789, 0.9468, 0.9109], ["O", 0.3862, 0.4948, 0.7478], ["O", 0.9583, 0.6466, 0.6875], ["O", 0.2991, 0.1664, 0.6936], ["O", 0.8801, 0.2541, 0.906], ["Hf", 0.8961, 0.4646, 0.7074], ["O", 0.3103, 0.1767, 0.6367], ["In", 0.7085, 0.0087, 0.7716], ["Hf", 0.3434, 0.8956, 0.8741], ["Hf", 0.5032, 0.6867, 0.6612], ["O", 0.8048, 0.1401, 0.6368], ["O", 0.9867, 0.5238, 0.9602], ["Hf", 0.585, 0.9558, 0.8318], ["O", 0.9244, 0.9405, 0.8575], ["O", 0.6782, 0.3655, 0.9626], ["O", 0.166, 0.8404, 0.962], ["O", 0.3602, 0.6604, 0.9612], ["O", 0.8765, 0.5363, 0.7433], ["O", 0.7383, 0.7091, 0.7574], ["O", 0.1767, 0.3097, 0.7969], ["Hf", 0.8229, 0.3575, 0.9372], ["Hf", 0.0961, 0.9854, 0.8814], ["O", 0.4733, 0.4629, 0.9609], ["In", 0.5069, 0.3163, 0.935], ["Hf", 0.6773, 0.0909, 0.894], ["O", 0.9944, 0.3706, 0.7327], ["O", 0.8727, 0.0072, 0.7458], ["O", 0.901, 0.8726, 0.6848], ["O", 0.708, 0.3912, 0.6868]]}, "structure_after_r2scan": {"lattice_angstrom": [[9.567, 5.524, 0.0], [-9.567, 5.524, 0.0], [0.0, 0.0, 47.034]], "sites_fractional": [["Ga", 0.995, 0.5001, 0.5963], ["Ga", 0.1703, 0.8372, 0.5963], ["Ga", 0.0028, 0.999, 0.5957], ["Ga", 0.1658, 0.3327, 0.5943], ["Ga", 0.3339, 0.6676, 0.5964], ["Ga", 0.3317, 0.171, 0.597], ["Ga", 0.5, 0.5021, 0.5981], ["Ga", 0.667, 0.8353, 0.5974], ["Ga", 0.5038, 0.009, 0.5968], ["Ga", 0.6659, 0.337, 0.5954], ["Ga", 0.8347, 0.669, 0.5959], ["Ga", 0.8328, 0.1685, 0.5969], ["N", 0.1676, 0.6682, 0.5833], ["N", 0.3354, 0.0055, 0.583], ["N", 0.1654, 0.166, 0.5821], ["N", 0.3351, 0.5015, 0.5827], ["N", 0.5012, 0.8377, 0.5841], ["N", 0.498, 0.3365, 0.5831], ["N", 0.6665, 0.6693, 0.5835], ["N", 0.8338, 0.0006, 0.5837], ["N", 0.6706, 0.1722, 0.5822], ["N", 0.8319, 0.503, 0.582], ["N", 0.0019, 0.8335, 0.5823], ["N", 0.9984, 0.3333, 0.5826], ["Ga", 0.1668, 0.6669, 0.5417], ["Ga", 0.3337, 0.001, 0.5416], ["Ga", 0.1667, 0.1663, 0.541], ["Ga", 0.3343, 0.5004, 0.5414], ["Ga", 0.5003, 0.8342, 0.542], ["Ga", 0.4994, 0.3339, 0.5417], ["Ga", 0.6664, 0.6668, 0.5418], ["Ga", 0.8333, 0.0001, 0.5418], ["Ga", 0.6675, 0.1675, 0.5412], ["Ga", 0.8333, 0.5005, 0.5411], ["Ga", 0.0003, 0.8331, 0.5412], ["Ga", 0.9992, 0.3331, 0.5413], ["N", 0.0, 0.5, 0.5277], ["N", 0.1667, 0.8333, 0.5277], ["N", 0.0, 0.0, 0.5277], ["N", 0.1667, 0.3333, 0.5277], ["N", 0.3333, 0.6667, 0.5277], ["N", 0.3333, 0.1667, 0.5277], ["N", 0.5, 0.5, 0.5277], ["N", 0.6667, 0.8333, 0.5277], ["N", 0.5, 0.0, 0.5277], ["N", 0.6667, 0.3333, 0.5277], ["N", 0.8333, 0.6667, 0.5277], ["N", 0.8333, 0.1667, 0.5277], ["Ga", 0.0, 0.5, 0.4861], ["Ga", 0.1667, 0.8333, 0.4861], ["Ga", 0.0, 0.0, 0.4861], ["Ga", 0.1667, 0.3333, 0.4861], ["Ga", 0.3333, 0.6667, 0.4861], ["Ga", 0.3333, 0.1667, 0.4861], ["Ga", 0.5, 0.5, 0.4861], ["Ga", 0.6667, 0.8333, 0.4861], ["Ga", 0.5, 0.0, 0.4861], ["Ga", 0.6667, 0.3333, 0.4861], ["Ga", 0.8333, 0.6667, 0.4861], ["Ga", 0.8333, 0.1667, 0.4861], ["N", 0.1667, 0.6667, 0.4725], ["N", 0.3333, 1.0, 0.4725], ["N", 0.1667, 0.1667, 0.4725], ["N", 0.3333, 0.5, 0.4725], ["N", 0.5, 0.8333, 0.4725], ["N", 0.5, 0.3333, 0.4725], ["N", 0.6667, 0.6667, 0.4725], ["N", 0.8333, 1.0, 0.4725], ["N", 0.6667, 0.1667, 0.4725], ["N", 0.8333, 0.5, 0.4725], ["N", 0.0, 0.8333, 0.4725], ["N", 1.0, 0.3333, 0.4725], ["Ga", 0.1667, 0.6667, 0.4309], ["Ga", 0.3333, 1.0, 0.4309], ["Ga", 0.1667, 0.1667, 0.4309], ["Ga", 0.3333, 0.5, 0.4309], ["Ga", 0.5, 0.8333, 0.4309], ["Ga", 0.5, 0.3333, 0.4309], ["Ga", 0.6667, 0.6667, 0.4309], ["Ga", 0.8333, 1.0, 0.4309], ["Ga", 0.6667, 0.1667, 0.4309], ["Ga", 0.8333, 0.5, 0.4309], ["Ga", 0.0, 0.8333, 0.4309], ["Ga", 1.0, 0.3333, 0.4309], ["N", 0.0, 0.5, 0.4173], ["N", 0.1667, 0.8333, 0.4173], ["N", 0.0, 0.0, 0.4173], ["N", 0.1667, 0.3333, 0.4173], ["N", 0.3333, 0.6667, 0.4173], ["N", 0.3333, 0.1667, 0.4173], ["N", 0.5, 0.5, 0.4173], ["N", 0.6667, 0.8333, 0.4173], ["N", 0.5, 0.0, 0.4173], ["N", 0.6667, 0.3333, 0.4173], ["N", 0.8333, 0.6667, 0.4173], ["N", 0.8333, 0.1667, 0.4173], ["Ga", 0.0, 0.5, 0.3757], ["Ga", 0.1667, 0.8333, 0.3757], ["Ga", 0.0, 0.0, 0.3757], ["Ga", 0.1667, 0.3333, 0.3757], ["Ga", 0.3333, 0.6667, 0.3757], ["Ga", 0.3333, 0.1667, 0.3757], ["Ga", 0.5, 0.5, 0.3757], ["Ga", 0.6667, 0.8333, 0.3757], ["Ga", 0.5, 0.0, 0.3757], ["Ga", 0.6667, 0.3333, 0.3757], ["Ga", 0.8333, 0.6667, 0.3757], ["Ga", 0.8333, 0.1667, 0.3757], ["N", 0.1667, 0.6667, 0.362], ["N", 0.3333, 1.0, 0.362], ["N", 0.1667, 0.1667, 0.362], ["N", 0.3333, 0.5, 0.362], ["N", 0.5, 0.8333, 0.362], ["N", 0.5, 0.3333, 0.362], ["N", 0.6667, 0.6667, 0.362], ["N", 0.8333, 1.0, 0.362], ["N", 0.6667, 0.1667, 0.362], ["N", 0.8333, 0.5, 0.362], ["N", 0.0, 0.8333, 0.362], ["N", 1.0, 0.3333, 0.362], ["H", 0.3333, 1.0, 0.3404], ["H", 0.1667, 0.1667, 0.3404], ["H", 0.3333, 0.5, 0.3404], ["H", 0.5, 0.8333, 0.3404], ["H", 0.6667, 0.6667, 0.3404], ["H", 0.6667, 0.1667, 0.3404], ["H", 0.8333, 0.5, 0.3404], ["H", 0.0, 0.8333, 0.3404], ["H", 1.0, 0.3333, 0.3404], ["Ga", 0.9998, 0.5008, 0.9995], ["Ga", 0.1644, 0.8324, 0.0014], ["Ga", 0.9982, 0.0012, 0.9994], ["Ga", 0.1664, 0.332, 0.0004], ["Ga", 0.3346, 0.6634, 0.0004], ["Ga", 0.3354, 0.1619, 0.9985], ["Ga", 0.4984, 0.4945, 0.9994], ["Ga", 0.6677, 0.8282, 0.0032], ["Ga", 0.4976, 0.9936, 0.0016], ["Ga", 0.6669, 0.3355, 0.0012], ["Ga", 0.8344, 0.6643, 0.9982], ["Ga", 0.8328, 0.1689, 0.0], ["N", 0.168, 0.6657, 0.0131], ["N", 0.3325, 0.9973, 0.0141], ["N", 0.1693, 0.1649, 0.0124], ["N", 0.3336, 0.497, 0.0139], ["N", 0.5, 0.8288, 0.0149], ["N", 0.4974, 0.3285, 0.0137], ["N", 0.6668, 0.6588, 0.0137], ["N", 0.8323, 0.0021, 0.014], ["N", 0.6642, 0.1649, 0.0131], ["N", 0.8349, 0.501, 0.014], ["N", 0.9977, 0.8341, 0.0133], ["N", 0.0006, 0.3346, 0.0136], ["Ga", 0.1668, 0.6662, 0.055], ["Ga", 0.3331, 0.0002, 0.0554], ["Ga", 0.1675, 0.1663, 0.0545], ["Ga", 0.3337, 0.4996, 0.0552], ["Ga", 0.4996, 0.8325, 0.0559], ["Ga", 0.4992, 0.3325, 0.055], ["Ga", 0.6669, 0.6644, 0.0551], ["Ga", 0.8338, 0.001, 0.0554], ["Ga", 0.6666, 0.1666, 0.0551], ["Ga", 0.8339, 0.501, 0.0552], ["Ga", 0.999, 0.8333, 0.0549], ["Ga", 0.0003, 0.334, 0.0551], ["N", 0.0, 0.5, 0.0688], ["N", 0.1667, 0.8333, 0.0688], ["N", 0.0, 0.0, 0.0688], ["N", 0.1667, 0.3333, 0.0688], ["N", 0.3333, 0.6667, 0.0688], ["N", 0.3333, 0.1667, 0.0688], ["N", 0.5, 0.5, 0.0688], ["N", 0.6667, 0.8333, 0.0688], ["N", 0.5, 0.0, 0.0688], ["N", 0.6667, 0.3333, 0.0688], ["N", 0.8333, 0.6667, 0.0688], ["N", 0.8333, 0.1667, 0.0688], ["Ga", 0.0, 0.5, 0.1104], ["Ga", 0.1667, 0.8333, 0.1104], ["Ga", 0.0, 0.0, 0.1104], ["Ga", 0.1667, 0.3333, 0.1104], ["Ga", 0.3333, 0.6667, 0.1104], ["Ga", 0.3333, 0.1667, 0.1104], ["Ga", 0.5, 0.5, 0.1104], ["Ga", 0.6667, 0.8333, 0.1104], ["Ga", 0.5, 0.0, 0.1104], ["Ga", 0.6667, 0.3333, 0.1104], ["Ga", 0.8333, 0.6667, 0.1104], ["Ga", 0.8333, 0.1667, 0.1104], ["N", 0.1667, 0.6667, 0.124], ["N", 0.3333, 1.0, 0.124], ["N", 0.1667, 0.1667, 0.124], ["N", 0.3333, 0.5, 0.124], ["N", 0.5, 0.8333, 0.124], ["N", 0.5, 0.3333, 0.124], ["N", 0.6667, 0.6667, 0.124], ["N", 0.8333, 1.0, 0.124], ["N", 0.6667, 0.1667, 0.124], ["N", 0.8333, 0.5, 0.124], ["N", 0.0, 0.8333, 0.124], ["N", 1.0, 0.3333, 0.124], ["Ga", 0.1667, 0.6667, 0.1657], ["Ga", 0.3333, 1.0, 0.1657], ["Ga", 0.1667, 0.1667, 0.1657], ["Ga", 0.3333, 0.5, 0.1657], ["Ga", 0.5, 0.8333, 0.1657], ["Ga", 0.5, 0.3333, 0.1657], ["Ga", 0.6667, 0.6667, 0.1657], ["Ga", 0.8333, 1.0, 0.1657], ["Ga", 0.6667, 0.1667, 0.1657], ["Ga", 0.8333, 0.5, 0.1657], ["Ga", 0.0, 0.8333, 0.1657], ["Ga", 1.0, 0.3333, 0.1657], ["N", 0.0, 0.5, 0.1793], ["N", 0.1667, 0.8333, 0.1793], ["N", 0.0, 0.0, 0.1793], ["N", 0.1667, 0.3333, 0.1793], ["N", 0.3333, 0.6667, 0.1793], ["N", 0.3333, 0.1667, 0.1793], ["N", 0.5, 0.5, 0.1793], ["N", 0.6667, 0.8333, 0.1793], ["N", 0.5, 0.0, 0.1793], ["N", 0.6667, 0.3333, 0.1793], ["N", 0.8333, 0.6667, 0.1793], ["N", 0.8333, 0.1667, 0.1793], ["Ga", 0.0, 0.5, 0.2209], ["Ga", 0.1667, 0.8333, 0.2209], ["Ga", 0.0, 0.0, 0.2209], ["Ga", 0.1667, 0.3333, 0.2209], ["Ga", 0.3333, 0.6667, 0.2209], ["Ga", 0.3333, 0.1667, 0.2209], ["Ga", 0.5, 0.5, 0.2209], ["Ga", 0.6667, 0.8333, 0.2209], ["Ga", 0.5, 0.0, 0.2209], ["Ga", 0.6667, 0.3333, 0.2209], ["Ga", 0.8333, 0.6667, 0.2209], ["Ga", 0.8333, 0.1667, 0.2209], ["N", 0.1667, 0.6667, 0.2345], ["N", 0.3333, 1.0, 0.2345], ["N", 0.1667, 0.1667, 0.2345], ["N", 0.3333, 0.5, 0.2345], ["N", 0.5, 0.8333, 0.2345], ["N", 0.5, 0.3333, 0.2345], ["N", 0.6667, 0.6667, 0.2345], ["N", 0.8333, 1.0, 0.2345], ["N", 0.6667, 0.1667, 0.2345], ["N", 0.8333, 0.5, 0.2345], ["N", 0.0, 0.8333, 0.2345], ["N", 1.0, 0.3333, 0.2345], ["H", 0.3333, 1.0, 0.2562], ["H", 0.1667, 0.1667, 0.2562], ["H", 0.3333, 0.5, 0.2562], ["H", 0.5, 0.8333, 0.2562], ["H", 0.6667, 0.6667, 0.2562], ["H", 0.6667, 0.1667, 0.2562], ["H", 0.8333, 0.5, 0.2562], ["H", 0.0, 0.8333, 0.2562], ["H", 1.0, 0.3333, 0.2562], ["O", 0.3699, 0.6449, 0.7947], ["O", 0.682, 0.6208, 0.8678], ["O", 0.5234, 0.9572, 0.7917], ["In", 0.5666, 0.9717, 0.7142], ["Hf", 0.5648, 0.6681, 0.7768], ["In", 0.788, 0.7358, 0.8341], ["O", 0.574, 0.8255, 0.75], ["O", 0.0699, 0.9171, 0.7482], ["Hf", 0.3479, 0.7947, 0.7733], ["O", 0.3388, 0.6489, 0.6359], ["O", 0.0574, 0.291, 0.8525], ["O", 0.7174, 0.9481, 0.919], ["Hf", 0.0075, 0.8026, 0.6616], ["Hf", 0.9362, 0.0902, 0.8374], ["O", 0.9265, 0.7044, 0.8111], ["O", 0.4651, 0.7888, 0.8622], ["O", 0.9812, 0.4872, 0.6345], ["In", 0.7647, 0.8112, 0.7179], ["O", 0.6491, 0.7906, 0.8135], ["O", 0.3226, 0.845, 0.8295], ["O", 0.4466, 0.7835, 0.689], ["O", 0.3573, 0.1357, 0.9591], ["O", 0.1647, 0.3277, 0.6334], ["O", 0.1396, 0.2484, 0.7362], ["Hf", 0.114, 0.7258, 0.8252], ["O", 0.7477, 0.9775, 0.6954], ["O", 0.3011, 0.1528, 0.7629], ["Hf", 0.3281, 0.4819, 0.9367], ["Hf", 0.8567, 0.0065, 0.6581], ["Hf", 0.2193, 0.4583, 0.7248], ["O", 0.5154, 0.5234, 0.6378], ["O", 0.9962, 0.9823, 0.6351], ["O", 0.199, 0.888, 0.6897], ["In", 0.8311, 0.8421, 0.938], ["O", 0.2117, 0.7671, 0.9127], ["O", 0.845, 0.2079, 0.9609], ["Hf", 0.078, 0.0864, 0.7658], ["In", 0.1458, 0.4887, 0.6524], ["Hf", 0.0224, 0.685, 0.9327], ["O", 0.6317, 0.651, 0.6884], ["O", 0.1636, 0.3377, 0.961], ["O", 0.9767, 0.0158, 0.9609], ["Hf", 0.3278, 0.9605, 0.9366], ["In", 0.2545, 0.7486, 0.7044], ["Hf", 0.2251, 0.2507, 0.6671], ["O", 0.1546, 0.7502, 0.7832], ["O", 0.383, 0.3601, 0.9088], ["O", 0.0259, 0.1654, 0.6812], ["O", 0.9742, 0.8216, 0.9123], ["O", 0.753, 0.0268, 0.8614], ["O", 0.2937, 0.4422, 0.6853], ["O", 0.8582, 0.6844, 0.959], ["O", 0.1235, 0.5423, 0.6933], ["In", 0.6867, 0.5225, 0.6613], ["In", 0.3517, 0.0341, 0.6589], ["O", 0.7843, 0.0907, 0.8121], ["O", 0.5292, 0.0983, 0.6872], ["Hf", 0.5253, 0.8201, 0.9389], ["O", 0.6678, 0.8375, 0.6384], ["O", 0.1296, 0.8259, 0.8616], ["O", 0.1759, 0.4194, 0.9052], ["O", 0.0983, 0.5485, 0.8406], ["In", 0.9438, 0.7151, 0.7656], ["In", 0.2698, 0.0314, 0.726], ["O", 0.8538, 0.2708, 0.6875], ["Hf", 0.6894, 0.2202, 0.6609], ["In", 0.0234, 0.4279, 0.8796], ["In", 0.9964, 0.1844, 0.9361], ["Hf", 0.373, 0.3513, 0.7737], ["O", 0.2959, 0.0258, 0.8982], ["O", 0.4743, 0.9503, 0.9631], ["O", 0.9903, 0.0283, 0.8027], ["O", 0.6647, 0.3492, 0.6342], ["O", 0.5319, 0.0511, 0.8607], ["O", 0.9293, 0.5099, 0.9066], ["In", 0.2251, 0.4754, 0.8203], ["In", 0.5124, 0.6368, 0.8714], ["O", 0.4726, 0.6536, 0.9141], ["O", 0.6607, 0.8035, 0.9646], ["O", 0.7296, 0.1377, 0.7373], ["O", 0.1841, 0.1335, 0.8538], ["O", 0.845, 0.6779, 0.6352], ["Hf", 0.9202, 0.1827, 0.7176], ["O", 0.2661, 0.6458, 0.7414], ["O", 0.535, 0.4896, 0.7946], ["O", 0.1783, 0.858, 0.6353], ["O", 0.0797, 0.1275, 0.9033], ["O", 0.5193, 0.0534, 0.6345], ["O", 0.6338, 0.2326, 0.9144], ["O", 0.3724, 0.9201, 0.7369], ["O", 0.3434, 0.4659, 0.8531], ["Hf", 0.2306, 0.295, 0.878], ["O", 0.4749, 0.9346, 0.9105], ["O", 0.404, 0.502, 0.7475], ["O", 0.9469, 0.6411, 0.6858], ["O", 0.3026, 0.1619, 0.6922], ["O", 0.8754, 0.2437, 0.9052], ["Hf", 0.9027, 0.4678, 0.7074], ["O", 0.314, 0.1794, 0.6362], ["In", 0.7223, 0.0221, 0.7718], ["Hf", 0.3408, 0.8839, 0.8734], ["Hf", 0.5087, 0.6837, 0.6613], ["O", 0.8098, 0.1424, 0.6366], ["O", 0.9831, 0.5153, 0.9603], ["Hf", 0.5816, 0.9404, 0.8315], ["O", 0.921, 0.918, 0.8568], ["O", 0.6775, 0.3598, 0.9622], ["O", 0.1636, 0.8344, 0.9619], ["O", 0.3554, 0.6515, 0.9613], ["O", 0.8889, 0.5427, 0.7435], ["O", 0.7508, 0.7176, 0.7572], ["O", 0.2038, 0.3163, 0.7936], ["Hf", 0.8205, 0.3484, 0.9368], ["Hf", 0.0916, 0.9692, 0.8813], ["O", 0.4692, 0.4557, 0.9607], ["In", 0.5049, 0.3097, 0.9347], ["Hf", 0.6734, 0.079, 0.894], ["O", 0.0079, 0.3769, 0.7325], ["O", 0.8892, 0.022, 0.7466], ["O", 0.9126, 0.8815, 0.6852], ["O", 0.71, 0.3881, 0.6877]]}, "definitions": "The barrier for holes is the channel's valence edge less the insulator's, and that for electrons is the insulator's conduction edge less the channel's. By our own rule, the glass's valence edge passes over one filled level for every 20 anions, which in oxides usually puts it 0.2 to 0.7 eV under the highest, and with nitrogen can put it further. Its conduction edge passes over up to as many empty levels that are spread over fewer than ten atoms.", "run_times": ["r²SCAN and HSE06 on the channel's crystal (4 atoms): 11 s on 16 vCPUs (Intel Xeon).", "melt, quench and vibrations of the glass with PET-MAD, 6 runs (112 atoms): 2,584 to 2,791 s each on 4 vCPUs (AMD EPYC).", "r²SCAN relaxation of the glass in the DFT code, 6 runs (112 atoms): 167 to 700 s each on 16 vCPUs (AMD EPYC, Intel Xeon).", "levels of the glass in the DFT code, once with HSE06 and twice with dielectric-dependent PBE0, 6 runs (112 atoms): 450 to 1,529 s each on 16 vCPUs (AMD EPYC, Intel Xeon).", "melt and quench of the insulator on the channel with PET-MAD, 10 runs (289 atoms): 1,166 to 2,206 s each on 16 vCPUs (AMD EPYC).", "r²SCAN relaxation of the stack in the DFT code, 10 runs (379 atoms): 403 to 1,829 s each on 16 vCPUs (AMD EPYC, Intel Xeon)."]}